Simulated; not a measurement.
{"formula": "ScRuPtAl", "space_group": "F-43m", "property": "Mössbauer parameters", "of": {"nucleus": "99Ru"}, "method": {"name": "r²SCAN", "program": "dft", "known_error": "In our tests its isomer shifts missed 11 measured ones by 0.06 mm/s on average, of a range of 1.9."}, "notes": ["The parameters are for atoms at rest. Velocities are for the γ ray of 89.4 keV.", "The isomer shift is against Ru metal, from the density at the nucleus by a straight line that is fitted to the measured shifts of 11 sites. Four of those are complex ions, which we calculated in salts of our own choice.", "The values leave out spin–orbit coupling."], "structure": {"cell": {"a": 6.227}, "sites": [["Sc", "4a", 0, 0, 0], ["Ru", "4c", 0.25, 0.25, 0.25], ["Pt", "4d", 0.75, 0.75, 0.75], ["Al", "4b", 0.5, 0.5, 0.5]], "relaxed_in": "r²SCAN", "starting_structure": "a calculated one from the Alexandria database"}, "values": {"sites": {"Ru": {"isomer_shift_mm_per_s": -0.51, "quadrupole_coupling_mm_per_s": 0}}}, "ground_state": {"method": "r²SCAN", "program": "dft", "energy_above_hull_meV_per_atom": 10, "magnetic_order": "none"}, "notes_on_the_results": {"notes": ["By Löwdin's projections, Ru's d orbitals hold 7.63 electrons. These counts move charge from anions to cations, so they compare only between sites with like neighbours, and to about 0.03 electron."]}, "run_times": {"this_property": ["r²SCAN single point with electric field gradients, 2 runs (4 atoms): 14 s (19×19×19 k-mesh) and 24 s (25×25×25 k-mesh) on 4 vCPUs (AMD EPYC).", "r²SCAN single point (4 atoms, 15×15×15 k-mesh): 8 s on 4 vCPUs (AMD EPYC).", "Together these used 3.1 vCPU-minutes."]}}